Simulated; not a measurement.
{"formula": "C20H14N2O2", "space_group": "P-1", "property": "self-trapping of a carrier as a small polaron", "of": {"carrier": "hole"}, "method": {"name": "r²SCAN+rVV10 supercell at one k-point, searched from several distortions in PBEsol, with the carrier's self-interaction avoided by taking its energy from an orbital of the distorted, neutral cell and its forces from a run with a twentieth of it", "program": "VASP 6.6.1, with our DFT code for the permittivities", "known_error": "In 34 cases in oxides and halides, of which only three were free holes, it agreed with measurement on whether a carrier traps itself."}, "notes": ["A starting distortion around a single atom was calculated for O, and for no other element.", "Only a few of the crystal's bonds and sites were distorted, so a trap elsewhere isn't ruled out."], "caution": "The crystal's structure or ground state is in some doubt; see the notes after the results.", "values": {"trapping_energy_eV": 0.0}, "structure": {"cell": {"a": 5.79, "b": 8.641, "c": 14.872, "alpha": 74.18, "beta": 80.84, "gamma": 81.81}, "sites": [["C", "2i", 0.0065, 0.2433, 0.3173], ["C", "2i", 0.0254, 0.8387, 0.7533], ["C", "2i", 0.0552, 0.7647, 0.5233], ["C", "2i", 0.0635, 0.0219, 0.8786], ["C", "2i", 0.0952, 0.2975, 0.6312], ["C", "2i", 0.1114, 0.778, 0.358], ["C", "2i", 0.1157, 0.505, 0.1361], ["C", "2i", 0.1424, 0.0494, 0.1144], ["C", "2i", 0.148, 0.3171, 0.465], ["C", "2i", 0.1588, 0.1403, 0.1761], ["C", "2i", 0.173, 0.361, 0.3027], ["C", "2i", 0.1853, 0.8109, 0.4336], ["C", "2i", 0.1838, 0.6095, 0.0504], ["C", "2i", 0.2246, 0.3434, 0.5443], ["C", "2i", 0.2288, 0.9181, 0.7445], ["C", "2i", 0.251, 0.4678, 0.2112], ["C", "2i", 0.2479, 1.005, 0.8093], ["C", "2i", 0.3926, 0.6803, 0.0374], ["C", "2i", 0.4557, 0.548, 0.1982], ["C", "2i", 0.4736, 0.3493, 0.8894], ["H", "2i", 0.0478, 0.5481, 0.8533], ["H", "2i", 0.0757, 0.095, 0.9261], ["H", "2i", 0.0748, 0.6371, -0.0059], ["H", "2i", 0.1509, 0.3216, 0.6918], ["H", "2i", 0.2103, 0.8127, 0.2886], ["H", "2i", 0.2901, 0.0308, 0.0623], ["H", "2i", 0.3198, 0.1931, 0.1723], ["H", "2i", 0.3393, 0.8742, 0.4252], ["H", "2i", 0.3132, 0.293, 0.8974], ["H", "2i", 0.3393, 0.8782, 0.6265], ["H", "2i", 0.3814, 0.4043, 0.5348], ["H", "2i", 0.4048, 0.0656, 0.8002], ["H", "2i", 0.4481, 0.7608, 0.9699], ["H", "2i", 0.5105, 0.5276, 0.6731], ["O", "2i", 0.4129, 0.4714, 0.7319], ["O", "2i", 0.4048, 0.9165, 0.674], ["N", "2i", 0.1132, 0.805, 0.5981], ["N", "2i", 0.2521, 0.3814, 0.3771]], "relaxed_in": "r²SCAN+rVV10", "starting_structure": "a measured one from the Crystallography Open Database"}, "ground_state": {"method": "r²SCAN+rVV10", "program": "our DFT code", "energy_above_hull_meV_per_atom": 206, "magnetic_order": "none"}, "notes_on_the_results": {"notes": ["The supercell has 152 atoms, and its images lie 9.7 Å apart. In that cell, at one mean-value k-point, away from Γ, VASP relaxed four starting distortions with PBEsol, in which none bound the hole, and then the likeliest of them with r²SCAN+rVV10. In r²SCAN+rVV10, at that k-point, the undistorted cell's highest filled orbital is 75% on C, 19% on O and 6% on N, counting only what lies within spheres about the atoms.", "No self-trapped hole was found. From the likeliest starting structure it spread too far to count as localised in both functionals, even when the forces that it exerts on the atoms were artificially increased. So the trapping energy is given as 0. A large polaron, wider than the cell, isn't ruled out.", "The remaining notes are on the crystal's structure and ground state.", "In our tests on crystals of molecules, so narrow a gap in r²SCAN+rVV10 was typically 25 to 40% narrower than HSE06's, which may itself be too narrow."]}, "run_times": {"this_property": ["Our DFT code, r²SCAN single point, 2 runs (76 atoms): 13 s (18 k-points) and 25 s (64 k-points) on 16 vCPUs (Intel Xeon).", "Our DFT code, r²SCAN single point with band energies, 2 runs (76 atoms, 18 k-points): 22 s (bands at 45 k-points) and 38 s (bands at 70 k-points) on 16 vCPUs (Intel Xeon).", "Our DFT code, r²SCAN DFPT Γ-point phonons, permittivity and Born charges with their ground state (76 atoms, 24 k-points, further k-points of its own for the field's response): 4.9 min on 16 vCPUs (Intel Xeon)."]}}